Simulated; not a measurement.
{"formula": "ScIrGa4Al", "space_group": "P4/mmm", "property": "electric field gradients and quadrupole couplings", "method": {"name": "r²SCAN", "program": "dft", "known_error": "These runs use's own PAW data, which differ from the ground state's."}, "notes": ["The gradients are for atoms at rest. Vzz is the tensor's principal value of largest size. A coupling is the size of eQVzz/h, for the isotope's tabulated quadrupole moment Q (Stone, IAEA, INDC(NDS)-0833, 2021).", "Spin–orbit coupling is left out, which can move the gradients at and beside Ir. In our tests it moved some heavy elements' by next to nothing, and Bi's in Bi₂Se₃ by over half."], "caution": "Some of these results are doubtful; see the notes after them.", "values": {"sites": {"Sc": {"Vzz_1e21_V_per_m2": -0.66, "asymmetry": 0.0, "isotope": "45Sc", "quadrupole_coupling_size_MHz": 3.51, "highest_NQR_line_MHz": 0.752}, "Ir": {"Vzz_1e21_V_per_m2": 5.47, "asymmetry": 0.0, "Vzz_axis": "along c", "isotope": "191Ir", "quadrupole_coupling_size_MHz": 108, "highest_NQR_line_MHz": 54.0}, "Ga": {"Vzz_1e21_V_per_m2": 12.6, "asymmetry": 0.45, "isotope": "69Ga", "quadrupole_coupling_size_MHz": 52.2, "highest_NQR_line_MHz": 27.0}, "Al": {"Vzz_1e21_V_per_m2": 0.74, "asymmetry": 0.0, "isotope": "27Al", "quadrupole_coupling_size_MHz": 2.63, "highest_NQR_line_MHz": 0.788}}}, "structure": {"cell": {"a": 4.237, "c": 6.621}, "sites": [["Sc", "1a", 0, 0, 0], ["Ir", "1b", 0, 0, 0.5], ["Ga", "4i", 0, 0.5, 0.2927], ["Al", "1c", 0.5, 0.5, 0]], "relaxed_in": "r²SCAN", "starting_structure": "a calculated one from the Open Quantum Materials Database"}, "ground_state": {"method": "r²SCAN", "program": "dft", "energy_above_hull_meV_per_atom": 64, "magnetic_order": "none"}, "notes_on_the_results": {"notes": ["By Löwdin's projections in the DFT code, Ir's d orbitals hold 8.15 electrons, and dxy + dx²−y² − (dxz + dyz)/2 − dz² is −0.02, with z along the axis of Vzz. These counts move charge from anions to cations, so they compare only between sites with like neighbours, and to about 0.03 electron. A positive imbalance makes Vzz more positive, but uneven p orbitals, which aren't counted, often outweigh it.", "The gradient at Ir is less sure than the known error says.", "At Sc, Ga and Al, a coarser mesh of k-points may change the gradient by up to a quarter, or by 0.04 × 10²¹ V/m² where it is small."]}, "run_times": {"this_property": ["r²SCAN single point with electric field gradients (7 atoms, 3,388 k-points): 65 s on 4 vCPUs (Intel Xeon).", "r²SCAN single point with electric field gradients on a coarser k-mesh as a check (7 atoms, 1,536 k-points): 54 s on 4 vCPUs (Intel Xeon).", "r²SCAN single point (7 atoms, 720 k-points): 9 s on 4 vCPUs (AMD EPYC).", "Together these used 8.5 vCPU-minutes."]}}